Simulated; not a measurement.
{"formula": "RbNi2F6", "space_group": "Fd-3m", "property": "magnetic ground state among collinear orders", "method": {"name": "r²SCAN+U (U = 2.4 eV on Ni)", "program": "dft", "known_error": "On oxides and halides with a U in our tests, it told rightly whether a magnet has a net moment or is an antiferromagnet in 158 of 184, missed measured ordered moments by 0.3 μB on average, and gave an order to 10 of 11 that really have none. Its competing phases and elements may have used any of our builds. Put on one zero, their energies agreed within 0.13 meV per atom in nine of ten, but about one magnetic run in fifty ended in another state."}, "notes": ["The moments are spins alone, and a site's is that within a sphere whose radius is about 0.4 of its atom's shortest bond.", "The polarisation is averaged over about 0.1 eV."], "caution": "Some of these results are doubtful; see the notes after them.", "values": {"magnetic_order": "ferromagnetic", "kind_of_order_is_decided_in_this_method": true, "net_moment_μB_per_formula_unit": 3.0, "magnetisation_T": 0.27, "site_moments_μB": {"Ni": 1.44}, "spin_polarisation_at_fermi_level_percent": 100, "whole_band_gap_of_the_insulating_spin_eV": 4.43, "list_of_orders": [{"order": "parallel spins", "energy_meV_per_magnetic_atom": 0}, {"order": "spins opposed in 1/4 of the Ni–Ni pairs at 3.56 Å and half at 6.17 Å", "energy_meV_per_magnetic_atom": 48}, {"order": "spins opposed in 1/3 of the Ni–Ni pairs at 3.56 Å and 2/3 at 6.17 Å", "energy_meV_per_magnetic_atom": 64}, {"order": "spins opposed in 2/3 of the Ni–Ni pairs at 3.56 Å and 2/3 at 6.17 Å", "energy_meV_per_magnetic_atom": 104}]}, "structure": {"origin_choice": 2, "cell": {"a": 10.067}, "sites": [["Rb", "8a", 0.125, 0.125, 0.125], ["Ni", "16d", 0.5, 0.5, 0.5], ["F", "48f", 0.4288, 0.125, 0.125]], "relaxed_in": "r²SCAN+U (U = 2.4 eV on Ni)", "starting_structure": "a calculated one from the Materials Project"}, "ground_state": {"method": "r²SCAN+U", "program": "dft", "energy_above_hull_meV_per_atom": 21}, "notes_on_the_results": {"notes": ["By their coarse meshes of k-points, the list's energies can be several meV off.", "The crystal's relaxation began in space group Imma with 18 atoms in the primitive cell, and ended within 0.03 Å of the higher symmetry of space group Fd-3m.", "This is the lowest state found from six collinear starts. The list's distances and energies, per Ni, are from rougher runs with fewer k-points, on the structure relaxed from parallel spins. With the two compared states relaxed and with the full k-points, the best other state lies 19.8 meV per Ni higher. The gap depends on the magnetic order: on the k-points of the final runs in r²SCAN+U, an order with opposed spins at +19.8 meV per Ni has a gap of about 0.5 eV, where the given order has none. The list leaves out further states, from +130 up.", "The best other state, which lay at +48 meV per Ni in the rougher runs, has relaxed into a structure that differs from the ground state's by a strain of up to 3.3% and shifts of up to 0.13 Å. A start with parallel spins that is relaxed from there reaches no clearly lower form.", "The electrons with a U may settle in several states, and this is the lowest that a search found in this cell. A run that starts from free atoms' orbitals, with high parallel spins, ends instead in another metallic state with moments of 2.2 μB. That lies 29 meV per atom above the lowest state that a search of the orbitals finds, with both on a starting guess that a learned potential had relaxed and DFT hadn't.", "It is a half-metal, with its gap in the minority spin.", "The crystal comes out as a metal with its U, which suits insulators: a U favours moments, and an order of charges or orbitals that would open a gap can be missed."]}}